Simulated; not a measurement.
{"formula": "Ba2GeAsN", "space_group": "P2_1/m", "property": "spin–orbit splittings at the band edges", "method": {"name": "r²SCAN with spin–orbit coupling", "program": "dft", "known_error": "In our tests on 11 semiconductors with no atom heavier than tellurium, r²SCAN's split-off energies were typically 5% under the measured ones (in Carrier and Wei, arXiv:cond-mat/0403409), while its gaps are usually too narrow, and its spin splittings have had only one test against measurement (Sakano et al., arXiv:1205.3005)."}, "notes": ["The bands, and so the gap, were made self-consistent with spin–orbit coupling, with no atom moved.", "The crystal has an inversion, which with time reversal keeps every level twofold, so no band's spins are split.", "Coordinates of k are in the reciprocal axes of the conventional cell."], "caution": "The crystal's structure or ground state is in some doubt; see the notes after the results.", "values": {"r²SCAN_gap_without_the_coupling_eV": 0.21, "r²SCAN_gap_with_the_coupling_eV": 0.21, "valence_top_at": "near k = (0.5, 0.1, 0)", "conduction_bottom_at": "near k = (0.44, 0, −0.52)", "valence_spin_splitting_meV": 0, "valence_spin_splitting_coefficient_α_eV_Å": 0, "conduction_spin_splitting_meV": 0, "conduction_spin_splitting_coefficient_α_eV_Å": 0}, "structure": {"cell": {"a": 7.047, "b": 4.158, "c": 9.607, "beta": 110.07}, "sites": [["Ba", "2e", 0.197, 0.25, 0.3886], ["Ba", "2e", 0.7572, 0.25, 0.9789], ["Ge", "2e", 0.1649, 0.25, 0.709], ["As", "2e", 0.5969, 0.25, 0.2736], ["N", "2e", 0.0327, 0.25, 0.8443]], "relaxed_in": "r²SCAN+rVV10", "starting_structure": "a calculated one from the Alexandria database"}, "ground_state": {"method": "r²SCAN+rVV10", "program": "dft", "energy_above_hull_meV_per_atom": 95, "magnetic_order": "none"}, "notes_on_the_results": {"notes": ["Without the coupling, neither edge is a threefold level that lies clear of the other bands, so no split-off energy is given.", "The remaining notes are on the crystal's structure and ground state.", "In r²SCAN+rVV10, a gap as narrow as this crystal's is often half the real one, or less."]}, "run_times": {"this_property": ["r²SCAN single point, 2 runs (10 atoms): 4 s (36 k-points) and 9 s (144 k-points) on 4 vCPUs (AMD EPYC).", "r²SCAN single point with band energies (10 atoms, 96 k-points, bands at 163 k-points): 9 s on 16 vCPUs (AMD EPYC).", "r²SCAN single point with band energies, 2 runs (10 atoms, 96 k-points): 10 s (bands at 35 k-points) and 12 s (bands at 48 k-points) on 4 vCPUs (AMD EPYC).", "r²SCAN+SOC single point with band energies (10 atoms, 60 k-points, with a search for the band edges over many further k-points): 24 s on 16 vCPUs (AMD EPYC).", "Together these used 11 vCPU-minutes."]}}